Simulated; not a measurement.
{"formula": "K2HgNp3O12", "space_group": "C2/m", "property": "magnetic ground state among collinear orders", "method": {"name": "r²SCAN", "program": "dft", "known_error": "On compounds of Ce, Yb and the actinides in our tests, it told rightly whether a magnet has a net moment or is an antiferromagnet in 29 of 41, and gave moments to 30 of 43 that have no magnetic order."}, "notes": ["The moments are spins alone, and a site's is that within a sphere whose radius is about 0.4 of its atom's shortest bond.", "A label such as Np1 counts that element's sites, in the structure's order.", "The values with spin–orbit coupling rest on a further run, with no atom moved and the spins started along c. All the others leave it out. A small change in an actinide's spin doesn't show that the coupling matters little.", "A partly filled 5f shell has several states in r²SCAN, and a calculation can end in one that is up to 0.1 eV per atom above the lowest, with another gap and another ranking of the magnetic orders. An order of the 5f electrons can distort a crystal far more here than it really does: in our tests it strained a cubic one by 3.5%.", "The moments on neptunium are the spins alone, without the orbital moment, which opposes the spin and is usually as large or larger. The real moments on neptunium, and their order, may be quite different, or they may vanish.", "r²SCAN puts the filled 5f levels of neptunium too high and the empty ones too low, so the real gap may be much wider than r²SCAN's, as it was by 1.5 to 2 eV in our tests of three dioxides.", "With spin–orbit coupling a gap in r²SCAN is usually too narrow, so it needn't be nearer the real one than the gap without."], "caution": "Some of these results are doubtful; see the notes after them.", "structure": {"cell": {"a": 13.017, "b": 7.907, "c": 7.082, "beta": 118.42}, "sites": [["K", "4i", 0.3344, 0, 0.558], ["Hg", "2a", 0, 0, 0], ["Np", "2c", 0, 0, 0.5], ["Np", "4e", 0.25, 0.25, 0], ["O", "4i", 0.0847, 0, 0.3213], ["O", "4i", 0.2553, 0, 0.112], ["O", "8j", 0.1134, 0.1876, 0.6878], ["O", "8j", 0.1457, 0.304, 0.09]], "relaxed_in": "r²SCAN", "starting_structure": "a calculated one from the Alexandria database"}, "values": {"magnetic_order": "ferromagnetic", "kind_of_order_is_decided_in_this_method": false, "net_moment_μB_per_formula_unit": 1.0, "magnetisation_T": 0.036, "site_moments_μB": {"Np1": 1.01, "O3": -0.03, "O1": -0.05}, "with_spin_orbit": {"sizes_of_spin_moments_μB": {"Np": {"from": 0.01, "to": 0.93}}, "net_spin_moment_μB_per_formula_unit": 0.95}, "without_it_on_the_same_k_points": {"sizes_of_spin_moments_μB": {"Np": {"from": 0.01, "to": 1.01}}, "net_spin_moment_μB_per_formula_unit": 1.0}, "list_of_orders": [{"order": "parallel spins", "energy_meV_per_magnetic_atom": 0}, {"order": "spins opposed in none of the Np1–Np1 pairs at 7.08 Å and half at 7.62 Å", "energy_meV_per_magnetic_atom": 0.2}, {"order": "spins opposed in all of the Np1–Np1 pairs at 7.08 Å and all at 7.62 Å", "energy_meV_per_magnetic_atom": 0.3}, {"order": "spins opposed in none of the Np1–Np1 pairs at 7.08 Å and all at 7.62 Å", "energy_meV_per_magnetic_atom": 0.4}]}, "ground_state": {"method": "r²SCAN", "program": "dft", "energy_above_hull_meV_per_atom": 58}, "notes_on_the_results": {"notes": ["By their coarse meshes of k-points, the list's energies can be several meV off.", "The crystal's relaxation moved far from the starting structure.", "The crystal's relaxation began in space group R-3m with 18 atoms in the primitive cell, and didn't keep that symmetry.", "The magnetic order is undecided, since the lowest states are too close to rank with confidence. One of them has opposed spins and no net moment, and the values are for another. The spins lie 7.1 Å or more apart and hardly couple, so they would be paramagnetic at all but the lowest temperatures.", "This is the lowest state found from 16 collinear starts. The list's distances and energies, per magnetic atom, are from rougher runs with fewer k-points, on one structure close to the final one. The list leaves out further states, from +0.7 up. The atoms that count as magnetic here are 1/3 of the Np.", "The states in the list of orders may have different fillings of the f orbitals, and much of their differences in energy may not be a coupling of the spins."]}}